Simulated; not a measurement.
{"formula": "Ba2MgC6O6N6", "space_group": "R-3", "property": "point defect", "of": {"defect": "S on N's site"}, "method": {"name": "r²SCAN supercell at one k-point, searched from several starting structures in PBEsol, relaxed in VASP, given its energies by single points in our DFT code, corrected for its size, and set against HSE06's band edges", "program": "VASP 6.6.1 for the supercells' structures, with our DFT code for their energies, our DFT code for the band edges and the permittivity, and pydefect 0.10.1 for the correction", "known_error": "Twenty donors' levels were 0.15 eV from measured ones on average, but the seven deeper than 0.1 eV were 0.4 off and the worst 1.4; formation energies were 0.5 eV off for Schottky and Frenkel pairs, nearly all in halides, and a like calculation of neutral oxygen vacancies was 0.8 eV off. All those tests but the oxygen vacancies' had VASP's energies for the supercells, and not our DFT code's. The cells weren't relaxed again in our DFT code, which would usually change the energies only slightly. A capture's relaxation and emission peak are more sensitive to that."}, "notes": ["Charges from +1 to −3 were calculated, in a supercell of 84 atoms whose images lie 9.9 Å apart. There, at one mean-value k-point, away from Γ, VASP relaxed 19 defect structures with PBEsol, and then, with r²SCAN, the best at each charge that the defect held. A relaxation stops, often at its first step in the second functional, once it is predicted to gain under 4 meV more in the first or 8 meV in the second, and that gain is counted. One that runs out of steps may have up to 50 meV left. The size correction (after Kumagai and Oba) uses a static permittivity of 6.9 to 8.7 by axis.", "The remaining notes are on the crystal's structure and ground state.", "The gap in r²SCAN is typically 20 to 30% too narrow, by our tests."], "caution": "Some of these results are doubtful; see the notes after them.", "values": {"host_band_gap_eV": 5.69, "stable_charges": [1, 0, -1], "further_charges_may_be_stable": true, "transition_levels": [{"charges": "+1/0", "above_valence_band_eV": 4.01, "below_conduction_band_eV": 1.68}, {"charges": "0/-1", "above_valence_band_eV": 4.94, "below_conduction_band_eV": 0.75}], "formation_energy_with_fermi_level_at_valence_band_top_eV": {"+1": 0.11, "0": 4.12, "-1": 9.05}, "formation_energy_with_fermi_level_in_mid_gap_eV": 2.95, "growth_for_these_energies": {"chemical_potentials_from_elements_at_0_K_eV": {"S": -0.69, "N": 0.0}, "in_equilibrium_with": ["elemental C", "solid MgO from the Materials Project", "solid BaCO₃ from the Materials Project", "solid BaC₂O₂N₂ from the Materials Project", "solid BaS from the Materials Project"]}, "unpaired_electrons": {"+1": 0, "0": 1, "-1": 0}, "capture_of_a_carrier": {"charge_before": 0, "captures": "hole", "zero_phonon_line_eV": 4.01, "relaxation_energy_eV": 0.71, "mean_phonon_energy_meV": 106, "huang_rhys_factor": 6.7, "classical_barrier_to_nonradiative_capture_eV": 3.82, "emission_peak_if_radiative_eV": 3.3, "emission_width_at_300_K_eV": 0.66}}, "structure": {"cell": {"a": 6.986, "c": 16.975}, "sites": [["Ba", "6c", 0, 0, 0.216], ["Mg", "3a", 0, 0, 0], ["C", "18f", 0.0583, 0.2121, 0.5896], ["O", "18f", 0.0265, 0.7772, 0.0778], ["N", "18f", 0.0595, 0.219, 0.4101]], "relaxed_in": "r²SCAN", "starting_structure": "a measured one from the Crystallography Open Database"}, "ground_state": {"method": "r²SCAN", "program": "our DFT code", "energy_above_hull_meV_per_atom": 2, "magnetic_order": "none"}, "notes_on_the_results": {"notes": ["Aligned by the mean electrostatic potential, HSE06's valence-band top lies 0.60 eV below r²SCAN's, and its conduction-band bottom 0.37 eV above r²SCAN's, whose gap is 4.73 eV with the supercell's settings. Unless it is said below, a deep level stays put while those edges move, so its depth changes by that edge's shift.", "The formation energies and levels are from single points in our DFT code with r²SCAN, at the same k-point, on the structures that VASP relaxed: the perfect cell's and the defect's at charges of +1, 0, −1, −2 and −3. The elements' energies are our DFT code's too, as the chemical potentials are. The structures, the spins, the orbitals that decide which states count and the relaxation that follows a capture are VASP's. So are r²SCAN's own gap and band edges above, and the energy by which the perfect crystal traps a carrier, which therefore compares only roughly with the energies here.", "At a charge of +1, it has 2 C at 1.73 Å, where N had 2 C at 1.35 Å, and lies 0.4 Å off the site. At a charge of 0, with one unpaired electron and 60% of the atoms' spin on three C, it has 2 C at 1.76 Å, where N had 2 C at 1.35 Å, and lies 0.5 Å off the site. At a charge of −1, it has 2 C at 1.73 to 1.85 Å, where N had 2 C at 1.35 Å, and lies 0.4 Å off the site. At a charge of −2, with one unpaired electron and 45% of the atoms' spin on one C, it has 2 C at 1.74 to 1.87 Å, where N had 2 C at 1.35 Å, and lies 0.5 Å off the site.", "By these energies the crystal can't form from N₂ and O₂ at 1000 K and 1 bar (−1.03 eV for N and −1.10 eV for O), so the growth that needs the least of those gases is taken, whether or not it is the best.", "At a charge of 0 the defect can capture a hole from the valence-band top, which frees 4.01 eV. The atoms then move, by 2.1 amu^½ Å in mass-weighted distance, and give 0.71 eV to phonons, so the emission peaks at 3.30 eV. Of that relaxation, 0.33 eV is the correction for the cell's size, mostly for the ions' polarisation beyond it. The motion and its forces are only those within the cell. By the forces that set off that motion, the phonons' mean energy is 106 meV, and so the Huang–Rhys factor is 6.7. That makes the band 0.65 eV wide at half its height in the cold, and 0.66 eV at 300 K. The two states' parabolas cross 3.8 eV up, which is the classical barrier to capture without light. Any error in HSE06's gap passes into these energies. Stiff modes rule the phonons' mean energy, so the Huang–Rhys factor is a lower bound. The hole is taken from its band's edge, though by this method it first traps itself in this crystal, by 0.55 eV, which would lower the zero-phonon line by as much. In our tests in GaN, this method's emission peaks were 0.15 to 0.9 eV too low.", "At a charge of −2 the last electron lies on the host, is repelled by the defect, and is bound by less than the conduction-band bottom moves from r²SCAN to HSE06, so that charge isn't counted. Whether a charge more negative than −1 is stable isn't known, since that turns on an energy that this method can't give.", "These numbers aren't settled, and are only for information. With the Fermi level at the valence-band top, the formation energy came out at 14.61 eV at a charge of −2 and 20.82 eV at −3. Counted from the valence-band top, the runs put the level (−1/−2) at 5.56 eV.", "The supercell's shape and volume were held, and the strain around this S reaches its images, so the formation energies may be too high or too low.", "Only the nearest neighbours are listed, so longer bonds may be left out. HSE06 often makes so wide a gap too narrow, by a few tenths of an eV or, in the widest, by over 2 eV, so levels may lie further from one edge or both than is given, and one just inside the true gap may be missed. The edges' error also passes into the formation energies of charged states, and of those with a shallow or localised carrier."]}, "run_times": {"this_property": ["Our DFT code, r²SCAN single point (21 atoms, 50 k-points): 9 s on 4 vCPUs (AMD EPYC).", "Our DFT code, HSE06 single point with band energies (21 atoms, 3×3×3 k-mesh, bands at 2 k-points): 35 s on 16 vCPUs (AMD EPYC).", "Our DFT code, r²SCAN single point with band energies (21 atoms, 98 k-points, bands at 4 k-points): 12 s on 4 vCPUs (AMD EPYC).", "Our DFT code, r²SCAN DFPT Γ-point phonons, permittivity and Born charges with their ground state (21 atoms, 50 k-points, further k-points of its own for the field's response): 28 s on 16 vCPUs (AMD EPYC).", "pydefect, finite-size charge corrections, 22 runs: 2 to 3 s each on 4 vCPUs, summing to 52 s.", "Our DFT code, r²SCAN single point, 6 runs (84 atoms, 1 k-point): from 14 s (charged cell) to 34 s (spin-polarised, charged cell) on 4 vCPUs (Intel Xeon), summing to 2.3 min.", "Its runs, timed or not, include those on the perfect crystal, and any on an element, but not those behind its hull of competing phases."]}}